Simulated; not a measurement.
{"title": "SiH₃* + H* → SiH₂* + H₂(g), at the two atoms of one dimer (Si–SiH₃ and Si–H) on otherwise H-covered Si(001)-2×1", "sort": "elimination from an adsorbed fragment", "process": "epitaxy on Si from the vapour, or its doping, pretreatment or contamination", "equation": "SiH₃* + H* → SiH₂* + H₂(g)", "surface": "H-covered Si(001)-2×1: rows of dimers, eight to a cell. Each dangling bond bears H, except at the reacting site. The site is the two atoms of one dimer (Si and Si), of which the first bears SiH₃ and the second H. In the equation, * marks a group on the surface.", "series": [{"series": "elimination from an adsorbed fragment, as the reaction changes (crystal: Si; face: (001)-2×1; cover of the other sites: H; site: the two atoms of one dimer)", "what_changes": "the reaction", "here": "SiH₃* + H* → SiH₂* + H₂(g), at the two atoms of one dimer (Si–SiH₃ and Si–H)"}, {"series": "elimination from an adsorbed fragment, as the crystal changes (reaction: SiH₃* + H* → SiH₂* + H₂(g); face: (001)-2×1; cover of the other sites: H; site: the two atoms of one dimer)", "what_changes": "the crystal", "here": "Si, at the two atoms of one dimer (Si–SiH₃ and Si–H)"}, {"series": "elimination from an adsorbed fragment, as the face changes (reaction: SiH₃* + H* → SiH₂* + H₂(g); crystal: Si; cover of the other sites: H)", "what_changes": "the face", "here": "(001)-2×1, at the two atoms of one dimer (Si–SiH₃ and Si–H)"}, {"series": "elimination from an adsorbed fragment, as the site changes (reaction: SiH₃* + H* → SiH₂* + H₂(g); crystal: Si; face: (001)-2×1; cover of the other sites: H)", "what_changes": "the site", "here": "at the two atoms of one dimer (Si–SiH₃ and Si–H)"}, {"series": "elimination from an adsorbed fragment, as the site's atoms change (reaction: SiH₃* + H* → SiH₂* + H₂(g); crystal: Si; face: (001)-2×1; cover of the other sites: H; site: the two atoms of one dimer)", "what_changes": "the site's atoms", "here": "at the two atoms of one dimer (Si–SiH₃ and Si–H)"}], "method": {"slab": "The slab has 7 atomic layers, and was built at the bulk's r²SCAN+rVV10 lattice constants. Its lowest two layers are held, as is the underside's ending of H. The top's reconstruction and cover were chosen, and weren't tested against others. For this record DFT relaxed all but the 64 held atoms of the slab's 163 (Si₁₁₃H₅₀), in a periodic cell of 15.37 by 15.37 Å at 90° (2.36 nm²) that is 25 Å high.", "dft": "Plane-wave PAW DFT in our DFT code, with a cutoff of 510 eV (around which the plane waves fade out), the single k-point (0.25, 0.25), Gaussian smearing of 0.02 eV and a dipole correction. Each gas is one molecule in a box, at the same cutoff. Structures were converged on r²SCAN+rVV10's own forces, to 0.03 eV/Å unless a doubt says otherwise, by our optimiser, in which a learned potential only chooses the next point. Each energy is then a single point with a search for lower electronic states, magnetic ones included. The values in HSE06-D3(BJ), rev-vdW-DF2, RPBE and ωB97M-V are such single points on r²SCAN+rVV10's structures, and not those methods' own minima or saddles. RPBE has no dispersion term, so can put a state that dispersion binds, as it does a large adsorbed molecule, far too high.", "search": "Paths were searched with the potential PET-MAD (PET-MAD-S 1.6, learned from r²SCAN without spin), with D3(BJ) added. From 6 choices of reacting atoms it relaxed 80 poses with the bonds half made, tried to climb from 3 of them to saddles, and drove the bonds from 10 other starts, and found 5 paths, repeats included. The choices were of these sorts: the group's H leaves with the other site's H; the group's H leaves with the other site's H, and its Si atom bonds to that site. One of the lowest paths was then tried in DFT. Each saddle has a negative curvature in DFT, and was followed down on both sides. A lower path, or another reaction altogether, may exist.", "zero_point_terms": "They are harmonic, from the vibrations of 9 atoms at and around the reacting bonds, with all the others held. Each is for r²SCAN+rVV10's own states, and needn't suit a method whose value is between others.", "warnings": "The optimiser's points go through the program's interface for dynamics, which can warn of a trajectory's energy whenever the search jumps to an unrelated structure. A real change of electronic state at a given structure shows against its single point, and is then listed as a doubt."}, "known_errors": ["This sort of step hasn't been checked against measurements. Where 17 of our saddles' energies from the gas were set against experiments, mostly for small molecules on silicon and metals, r²SCAN+rVV10 was off by 0.38 eV on average (70% of their mean size), and too low in 16. On the same structures the error was 0.30 eV (55%) in rev-vdW-DF2, 0.28 eV (51%) in RPBE.", "In 94 random steps of this kind, a second search with two to four times the tries found a path more than 0.1 eV lower, or one with no barrier, in 6, where barriers averaged 1.0 eV. Six slower ones hadn't ended, and neither search can find a mechanism that wasn't among its routes.", "On our structures, mostly of non-metals, VASP's single points repeated 133 of r²SCAN+rVV10's barriers to 0.008 eV on average (1% of their mean size), and 159 reaction energies to 0.012 eV (1%). A finer k-mesh moved such values by under 0.01 eV on average (under 1%), and by 0.17 eV at most.", "Energies are electronic ones, extrapolated to no smearing, with no zero-point, thermal or entropy terms and no spin–orbit coupling. They hold for this slab and coverage, and the slab's size wasn't varied for this case."], "doubts": ["Some of these results are doubtful; see the notes after them."], "reacting_bonds": {"site_and_mechanism": "the group's H leaves with the other site's H", "bonds_to_form": ["H163–H159"], "bonds_to_break": ["Si160–H163", "Si12–H159"]}, "outcome": "One saddle was found on the path.", "values": [{"quantity": "barrier", "definition": "The energy of the saddle less that of the surface before the step.", "eV": {"r²SCAN+rVV10": 2.74, "HSE06-D3(BJ)": 2.75, "rev-vdW-DF2": 2.6, "RPBE": 2.62, "ωB97M-V": 3.19}, "agreement": "The slab's 4 methods with dispersion span 0.59 eV, or 22% of r²SCAN+rVV10's value.", "zero_point_term_to_add_eV": {"r²SCAN+rVV10": -0.15}}, {"quantity": "reverse barrier", "definition": "The energy of the saddle less that of the path's end.", "eV": {"r²SCAN+rVV10": 0.1, "HSE06-D3(BJ)": 0.08, "rev-vdW-DF2": 0.0, "RPBE": 0.09, "ωB97M-V": 0.16}, "agreement": "The slab's 4 methods with dispersion span 0.16 eV.", "zero_point_term_to_add_eV": {"r²SCAN+rVV10": 0.04}}, {"quantity": "largest rise", "definition": "Each method's own largest rise from one state to a later one, between the reactants and the products, among the states that it calculated. In r²SCAN+rVV10 it's from the surface before the step to the saddle.", "eV": {"r²SCAN+rVV10": 2.74, "HSE06-D3(BJ)": 2.75, "rev-vdW-DF2": 2.64, "RPBE": 2.62, "ωB97M-V": 3.19}, "agreement": "The slab's 4 methods with dispersion span 0.55 eV, or 20% of r²SCAN+rVV10's value.", "zero_point_term_to_add_eV": {"r²SCAN+rVV10": -0.15}}, {"quantity": "reaction energy", "definition": "The energy of the products apart less that of the surface before the step. It's negative where the step releases energy. The surface after was relaxed from this path's end, and may not be in its lowest form.", "eV": {"r²SCAN+rVV10": 2.66, "HSE06-D3(BJ)": 2.71, "rev-vdW-DF2": 2.64, "RPBE": 2.5, "ωB97M-V": 3.05}, "agreement": "The slab's 4 methods with dispersion agree on the sign, and span 0.41 eV, or 15% of r²SCAN+rVV10's value. RPBE, without dispersion, has the same sign as r²SCAN+rVV10.", "zero_point_term_to_add_eV": {"r²SCAN+rVV10": -0.2}}, {"quantity": "reaction energy to the lowest product found", "definition": "The same equation's energy, to the lowest product of a separate search over sites and conformers, which a learned potential proposed and DFT relaxed. No path to that product was calculated. This case's series take this value. Its route or site, before it relaxed: the group's H leaves with the other site's H, and its Si atom bonds to that site. In it Si12 is bonded to Si160, Si28, Si24 and Si11; Si160 is bonded to H163, H161, Si12 and Si11.", "eV": {"r²SCAN+rVV10": 1.35, "HSE06-D3(BJ)": 1.44, "rev-vdW-DF2": 1.3, "RPBE": 1.2, "ωB97M-V": 1.55}, "agreement": "The slab's 4 methods with dispersion agree on the sign, and span 0.25 eV, or 19% of r²SCAN+rVV10's value. RPBE, without dispersion, has the same sign as r²SCAN+rVV10."}, {"quantity": "reaction energy before anything leaves", "definition": "The energy of the path's end less that of the surface before the step.", "eV": {"r²SCAN+rVV10": 2.64, "HSE06-D3(BJ)": 2.67, "rev-vdW-DF2": 2.61, "RPBE": 2.52, "ωB97M-V": 3.03}, "agreement": "The slab's 4 methods with dispersion agree on the sign, and span 0.42 eV, or 16% of r²SCAN+rVV10's value. RPBE, without dispersion, has the same sign as r²SCAN+rVV10.", "zero_point_term_to_add_eV": {"r²SCAN+rVV10": -0.19}}, {"quantity": "desorption energy of what leaves", "definition": "The energy of the products apart less that of the path's end. It includes the surface's relaxation afterwards, and no barrier to it was searched for.", "eV": {"r²SCAN+rVV10": 0.02, "HSE06-D3(BJ)": 0.05, "rev-vdW-DF2": 0.04, "RPBE": -0.02, "ωB97M-V": 0.03}, "agreement": "The slab's 4 methods with dispersion agree on the sign, and span 0.03 eV.", "zero_point_term_to_add_eV": {"r²SCAN+rVV10": -0.02}}], "rate_constants": {"about": "log₁₀ of rates in s⁻¹ over one saddle at one site, by harmonic transition-state theory. Each takes its method's energies, and r²SCAN+rVV10's quantum vibrations of the atoms that the zero-point terms cover, with those under 50 cm⁻¹ raised to that. The spread is that of the methods with dispersion. It isn't the whole error, since tunnelling, other paths, anharmonic motion and the other atoms' entropy are left out. None is given where a barrier is too low for the theory, or from a molecule that the method binds by under 3kT. They haven't been checked against measurements, and aren't rates of growth or etching.", "tables": [{"of": "From the surface before the step over the saddle.", "rates": [{"celsius": 400, "log10_per_second": {"r²SCAN+rVV10": -5.5, "HSE06-D3(BJ)": -5.5, "rev-vdW-DF2": -4.5, "RPBE": -4.6, "ωB97M-V": -8.8}, "spread_in_decades": 4.3}, {"celsius": 600, "log10_per_second": {"r²SCAN+rVV10": -0.8, "HSE06-D3(BJ)": -0.9, "rev-vdW-DF2": 0.0, "RPBE": -0.1, "ωB97M-V": -3.4}, "spread_in_decades": 3.4}, {"celsius": 800, "log10_per_second": {"r²SCAN+rVV10": 2.1, "HSE06-D3(BJ)": 2.1, "rev-vdW-DF2": 2.7, "RPBE": 2.7, "ωB97M-V": 0.0}, "spread_in_decades": 2.7}, {"celsius": 1000, "log10_per_second": {"r²SCAN+rVV10": 4.1, "HSE06-D3(BJ)": 4.1, "rev-vdW-DF2": 4.7, "RPBE": 4.6, "ωB97M-V": 2.3}, "spread_in_decades": 2.4}]}]}, "notes": ["Where two minima follow each other on the path, the saddle between them wasn't located. They can differ in conformation or in bonding.", "rev-vdW-DF2's values are less sure, since the program warned of the surface after the step (misaligned moment)."], "states": {"about": "All of these are r²SCAN+rVV10's, unless a key names another method. An atom's number is its place in the cell, and a bonded neighbour is any atom within about 1.3 times the sum of the covalent radii, which at a saddle can be a mere contact. Energies count from the surface before the step, with any arriving gas far away. An imaginary wavenumber is from DFT's curvature along a direction that the optimiser's model gave, so its size is a lower limit. Stiff vibrations are the harmonic ones above 1300 cm⁻¹, of the atoms around the reacting bonds alone. Bader's charges are left out where their basins were doubtful, and on a slab with covalent bonds between like atoms, where their signs can mislead. Löwdin's are on another scale, and are too positive by the electrons that their orbitals miss, as their mean shows. Atoms' moments are Hirshfeld's. A slab's gap and edges are those of the whole thin slab at its k-points, surface states and underside included, so they aren't the material's own. Those points omit Γ, so they can overstate even the slab's gap, and serve only to compare states. Where a molecule has no bound empty level, its LUMO is a state of its box. The dipole is the whole cell's, and is positive where its positive end is on top.", "in_order": [{"state": "the surface before the step", "is": "a minimum", "energy_eV": 0.0, "lengths_Å": {"H163–H159": 3.81, "Si160–H163": 1.49, "Si12–H159": 1.49}, "stiff_vibrations_per_cm": [2151, 2199, 2210, 2211], "bonded_neighbours_Å": {"Si12": "H159 1.49, Si24 2.36, Si28 2.36, Si11 2.41", "H159": "Si12 1.49", "Si160": "H163 1.49, H162 1.49, H161 1.49, Si11 2.34", "H163": "Si160 1.49"}, "loewdin_charges_e": {"Si12": 0.15, "H159": -0.05, "Si160": 0.41, "H163": -0.06, "mean of all atoms": 0.04}, "gap_eV": {"r²SCAN+rVV10": 1.98, "HSE06-D3(BJ)": 2.43}, "band_edges_from_the_vacuum_eV": {"r²SCAN+rVV10": {"highest_filled": -5.38, "lowest_empty": -3.4}, "HSE06-D3(BJ)": {"highest_filled": -5.63, "lowest_empty": -3.2}}, "dipole_e_Å": 0.2}, {"state": "the path's start", "is": "a minimum", "energy_eV": 0.0, "lengths_Å": {"H163–H159": 3.75, "Si160–H163": 1.49, "Si12–H159": 1.49}}, {"state": "intermediate 1", "is": "a minimum", "energy_eV": 0.03, "lengths_Å": {"H163–H159": 3.32, "Si160–H163": 1.49, "Si12–H159": 1.49}}, {"state": "the saddle", "is": "a saddle", "energy_eV": 2.74, "lengths_Å": {"H163–H159": 0.79, "Si160–H163": 2.41, "Si12–H159": 2.38}, "angles_deg": {"Si160–H163–H159": 133, "Si12–H159–H163": 129}, "imaginary_wavenumber_per_cm": 331, "stiff_vibrations_per_cm": [2172, 2200, 3464], "bonded_neighbours_Å": {"Si12": "Si24 2.35, Si28 2.35, Si11 2.41", "H159": "H163 0.79", "Si160": "H162 1.49, H161 1.49, Si11 2.32", "H163": "H159 0.79"}, "loewdin_charges_e": {"Si12": 0.04, "H159": 0.01, "Si160": 0.27, "H163": 0.01, "mean of all atoms": 0.04}, "moments_muB": {"cell": 0.0, "Si160": -0.58, "Si12": 0.45}, "gap_eV": {"r²SCAN+rVV10": 1.25, "HSE06-D3(BJ)": 1.56}, "dipole_e_Å": 0.2}, {"state": "the path's end", "is": "a minimum", "energy_eV": 2.64, "lengths_Å": {"H163–H159": 0.74, "Si160–H163": 3.55, "Si12–H159": 3.4}, "stiff_vibrations_per_cm": [2165, 2192, 4393], "bonded_neighbours_Å": {"Si12": "Si24 2.35, Si28 2.35, Si11 2.41", "H159": "H163 0.74", "Si160": "H162 1.49, H161 1.49, Si11 2.32", "H163": "H159 0.74"}, "loewdin_charges_e": {"Si12": 0.04, "H159": 0.03, "Si160": 0.24, "H163": 0.04, "mean of all atoms": 0.04}, "moments_muB": {"cell": 0.0, "Si160": -0.72, "Si12": 0.57}, "gap_eV": {"r²SCAN+rVV10": 1.24, "HSE06-D3(BJ)": 1.56}, "dipole_e_Å": 0.19}, {"state": "the surface after the step", "is": "a minimum", "stiff_vibrations_per_cm": [2168, 2196], "bonded_neighbours_Å": {"Si12": "Si24 2.35, Si28 2.35, Si11 2.41", "Si160": "H161 1.49, H162 1.49, Si11 2.32"}, "loewdin_charges_e": {"Si12": 0.04, "Si160": 0.24, "mean of all atoms": 0.04}, "moments_muB": {"cell": 0.0, "Si160": -0.74, "Si12": 0.59}, "gap_eV": {"r²SCAN+rVV10": 1.24, "HSE06-D3(BJ)": 1.56}, "band_edges_from_the_vacuum_eV": {"r²SCAN+rVV10": {"highest_filled": -5.14, "lowest_empty": -3.9}, "HSE06-D3(BJ)": {"highest_filled": -5.33, "lowest_empty": -3.77}}, "dipole_e_Å": 0.18}, {"state": "the leaving gas", "is": "a molecule of H₂", "lengths_Å": {"H163–H159": 0.74}, "stiff_vibrations_per_cm": [4430], "bonded_neighbours_Å": {"H159": "H163 0.74", "H163": "H159 0.74"}, "loewdin_charges_e": {"H159": 0.04, "H163": 0.04, "mean of all atoms": 0.04}, "homo_lumo_gap_eV": {"r²SCAN+rVV10": 10.91, "HSE06-D3(BJ)": 11.49}}]}, "structures": {"about": "Positions in Å of the reacting groups and the atoms that hold them, with the vacuum along +z. The slab is periodic in its plane, so two bonded atoms may be printed a cell apart. The minima and saddles are r²SCAN+rVV10's.", "the path's start": "Si11 8.40 7.69 14.99; Si12 10.81 7.69 14.98; Si24 11.42 5.76 13.76; Si28 11.42 9.61 13.77; H159 11.35 7.69 16.37; Si160 7.63 7.73 17.20; H161 6.14 7.76 17.24; H162 8.10 6.52 17.93; H163 8.15 8.94 17.89", "the saddle": "Si11 8.36 7.69 14.97; Si12 10.77 7.69 14.96; Si24 11.42 5.77 13.77; Si28 11.42 9.61 13.77; H159 10.44 7.72 17.32; Si160 7.44 7.70 17.10; H161 6.63 8.91 17.42; H162 6.67 6.48 17.46; H163 9.77 7.72 17.73", "the path's end": "Si11 8.37 7.69 14.98; Si12 10.78 7.69 14.94; Si24 11.42 5.76 13.77; Si28 11.42 9.61 13.77; H159 10.97 7.69 18.34; Si160 7.23 7.69 17.01; H161 6.38 8.90 17.19; H162 6.41 6.47 17.22; H163 10.34 7.70 18.72"}, "notes_on_the_results": {"doubts": ["On this path the group's Si atom doesn't bond to the site that has lost its H. So the path's reaction energy, and any reverse barrier, are those of a form that lies well above the lowest product."]}, "run_times": ["relaxations with the learned potential PET-MAD and D3(BJ) (163 atoms): 35 s on 8 vCPUs (AMD EPYC).", "search for the step's paths with the learned potential PET-MAD and D3(BJ) (163 atoms): 3,201 s on 16 vCPUs (Intel Xeon).", "r²SCAN+rVV10 relaxation in our DFT code, with the learned potential PET-MAD choosing the steps, 3 runs (161 to 163 atoms): 54 to 225 s each on 16 vCPUs (AMD EPYC, Intel Xeon).", "r²SCAN+rVV10 single point in our DFT code, with a search for lower electronic states, 13 runs (161 to 163 atoms): 95 to 300 s each on 16 vCPUs (AMD EPYC, Intel Xeon).", "r²SCAN+rVV10 search for saddles and their ends in our DFT code, with the learned potential PET-MAD choosing the steps, 2 runs (163 atoms): 2,237 to 2,464 s each on 16 vCPUs (AMD EPYC).", "r²SCAN+rVV10 relaxation of a molecule in our DFT code, with the learned potential PET-MAD choosing the steps (2 atoms): 22 s on 8 vCPUs (AMD EPYC).", "r²SCAN+rVV10 single point of a molecule in our DFT code, with a search for lower electronic states (2 atoms): 20 s on 8 vCPUs (AMD EPYC).", "rev-vdW-DF2 single point of a molecule in our DFT code, with a search for lower electronic states (2 atoms): 16 s on 8 vCPUs (AMD EPYC).", "RPBE single point of a molecule in our DFT code, with a search for lower electronic states (2 atoms): 9 s on 8 vCPUs (AMD EPYC).", "HSE06-D3(BJ) single point of a molecule in our DFT code, with a search for lower electronic states (2 atoms): 15 s on 8 vCPUs (AMD EPYC).", "ωB97M-V single point of a molecule in our DFT code, with a search for lower electronic states (2 atoms): 43 s on 8 vCPUs (AMD EPYC).", "rev-vdW-DF2 single point in our DFT code, with a search for lower electronic states, 2 runs (161 to 163 atoms): 88 to 98 s each on 16 vCPUs (AMD EPYC, Intel Xeon).", "RPBE single point in our DFT code, with a search for lower electronic states, 2 runs (161 to 163 atoms): 58 to 89 s each on 16 vCPUs (AMD EPYC).", "HSE06-D3(BJ) single point in our DFT code, with a search for lower electronic states (163 atoms): 20 s on one H200.", "ωB97M-V single point in our DFT code, with a search for lower electronic states (163 atoms): 57 s on one H200.", "rev-vdW-DF2 single points on 3 structures in our DFT code, with a search for lower electronic states (163 atoms): 871 s on 16 vCPUs (AMD EPYC).", "RPBE single points on 3 structures in our DFT code, with a search for lower electronic states (163 atoms): 429 s on 16 vCPUs (AMD EPYC).", "HSE06-D3(BJ) single points on 3 structures in our DFT code, with a search for lower electronic states (163 atoms): 57 s on one H200.", "ωB97M-V single points on 3 structures in our DFT code, with a search for lower electronic states (163 atoms): 232 s on one H200.", "r²SCAN+rVV10 force constants by finite differences in our DFT code, 4 runs (161 to 163 atoms): 804 to 2,771 s each on 16 vCPUs (AMD EPYC).", "r²SCAN+rVV10 force constants by finite differences in our DFT code (2 atoms): 36 s on 8 vCPUs (AMD EPYC).", "search for the lowest product with the learned potential PET-MAD and D3(BJ) (163 atoms): 212 s on 16 vCPUs (Intel Xeon).", "HSE06-D3(BJ) single point in our DFT code, with a search for lower electronic states (161 atoms): 564 s on 16 vCPUs (AMD EPYC).", "a run of our DFT code that needed more memory (161 atoms): 3,123 s on 16 vCPUs (Intel Xeon).", "ωB97M-V single point in our DFT code, with a search for lower electronic states (161 atoms): 1,356 s on 32 vCPUs (Intel Xeon)."]}